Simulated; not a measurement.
{"material": "amorphous Zr₁O₁.₇₁N₀.₁₉ on Si", "family": "amorphous insulators on silicon, germanium and other cubic channels", "design": {"channel": "Si", "host": "Zr", "guest": null, "share": 0.5, "nitrogen": 0.1}, "what": "one periodic stack of amorphous Zr₁O₁.₇₁N₀.₁₉ and Si(001), with two interfaces", "formula": "Zr38N8O80Si88", "method": "A stack is periodic, with two abrupt interfaces on Si(001), and has no native oxide, interlayer, hydrogen or fixed charge. The insulator has just enough extra anions to take the electrons of the faces' cut bonds. The insulator was melted and quenched between the faces by the learned potential PET-MAD, with every mass set to 25 u, under restraints that keep the channel whole, its back bonds free of anions, the anions apart and the film unpolarised. Then r²SCAN relaxed it for up to about eight steps at one k-point, with the channel's inner planes held, and lined up the two sides by the potentials at their atoms. The insulator's edges are medians over 6 cells of the glass alone, which PET-MAD quenched and r²SCAN relaxed. They are from PBE0 with 1/ε∞ of exact exchange, in one snapshot of PET-MAD's zero-point and 300 K vibrations. The channel's edges are HSE06's at r²SCAN's lattice, with the valence edge raised as spin–orbit coupling raises r²SCAN's. The code is our DFT code, but for the channel's lattice and spin–orbit shift and the glass's ε∞, which are VASP's.", "check_against_measurements": {"summary": "This method failed its check, against internal photoemission from one group on 12 channels and photoemission from seven groups on silicon. Between channels, a change in the insulator's conduction edge over the channel's valence edge was 0.68 eV off (root mean square), where 0.5 was allowed and predicting no change gives 0.70. A change of insulator was 0.69 eV off for electrons, against 0.64, and 0.87 for holes, against 0.92. Without silica, both were about twice as far off as predicting no change. Against internal photoemission, the conduction edges of insulators other than silica lay 0.5 eV too low on silicon, on average, and 0.5 eV too high on germanium. Barriers for holes were 0.7 eV too high on average, and Al₂O₃'s and HfO₂'s on silicon 0.9 to 2.3 eV too high. Nine of the alloy channels weren't compared, SiGe among them. The channel's gap, which the barrier for electrons subtracts, is unchecked, as are the density, the permittivity and the bonds.", "properties": {}}, "caveats": ["The potential feels no long-range field, and it sets where the ions near the interface end up, and so the interface's dipole. Melting eight pairs again in r²SCAN moved their mean barriers by up to 0.7 eV, and the standard errors leave that out.", "A stack has a gap if r²SCAN gives it over 0.3 eV at its one k-point. The others are averaged in, and the mean is unsound if they are the majority.", "By our own rule, a cell is partly crystallised if its cations' strongest Bragg peak is over half a perfect crystal's. Glassy ones have 0.15 to 0.4 of it, and some lie between.", "The hybrid's gaps of these glasses can miss those of real films by about 2 eV either way. Silica's is 9.9 eV against a measured 8.9 (Afanas'ev and Stesmans, 2000)."], "why_null": "On silicon, melts by this potential put the conduction edges of Al₂O₃, AlN and ZrO₂ 0.9 to 1.7 eV below those from internal photoemission, so such melts' barriers are left null where the cations are mostly Al or mostly Zr.", "against_photoemission": "This very pair wasn't compared. In the check's ZrO₂ on Si, the insulator's conduction edge over the channel's valence edge is 0.57 eV below the median of 3 series of measurements (whose values span 1.0 eV), and the barrier for holes is 0.30 eV above the median of 3 series of measurements (whose values span 0.6 eV). Nitrogen moves the valence edge, and this design may miss by another amount.", "this_stack": {"electron_barrier_ev": null, "hole_barrier_ev": null, "r2scan_gap_at_one_k_point_ev": 1.251}, "mean_of_all_stacks": {"electron_barrier_ev": null, "hole_barrier_ev": null, "percent_with_a_gap": 90.0}, "partly_crystallised": false, "strongest_bragg_peak_of_the_cations": 0.265, "mean_atom_of_the_channel_faces": {"bonds_to_insulator_anions": 2.0, "bonds_to_insulator_cations": 0.062, "bonds_along_the_face": 0.0, "share_with_under_four_bonds": 0.0}, "largest_force_left_ev_angstrom": 0.134, "quench_ps": 13.8, "structure_from_learned_potential": {"lattice_angstrom": [[10.88, 0.0, 0.0], [0.0, 10.88, 0.0], [0.0, 0.0, 29.944]], "sites_fractional": [["Si", 0.9907, 0.9769, 0.4605], ["Si", 0.2842, 0.2627, 0.4594], ["Si", 0.0133, 0.523, 0.4501], ["Si", 0.2253, 0.7207, 0.4569], ["Si", 0.5201, 0.0244, 0.4544], ["Si", 0.727, 0.2313, 0.4584], ["Si", 0.4803, 0.4721, 0.4486], ["Si", 0.7775, 0.7693, 0.4568], ["Si", 0.1287, 0.3683, 0.4144], ["Si", 0.3776, 0.1254, 0.4084], ["Si", 0.1272, 0.8725, 0.4117], ["Si", 0.365, 0.6167, 0.4089], ["Si", 0.6284, 0.3679, 0.4074], ["Si", 0.8769, 0.1208, 0.4153], ["Si", 0.6262, 0.8729, 0.4131], ["Si", 0.8758, 0.6318, 0.4056], ["Si", 0.9993, 0.2466, 0.3673], ["Si", 0.249, 0.9988, 0.3649], ["Si", 0.0039, 0.755, 0.3624], ["Si", 0.2439, 0.4934, 0.3634], ["Si", 0.5003, 0.2492, 0.362], ["Si", 0.7512, 0.9997, 0.3659], ["Si", 0.4982, 0.7477, 0.3663], ["Si", 0.7496, 0.5003, 0.3634], ["Si", 0.125, 0.125, 0.3179], ["Si", 0.375, 0.375, 0.3179], ["Si", 0.125, 0.625, 0.3179], ["Si", 0.375, 0.875, 0.3179], ["Si", 0.625, 0.125, 0.3179], ["Si", 0.875, 0.375, 0.3179], ["Si", 0.625, 0.625, 0.3179], ["Si", 0.875, 0.875, 0.3179], ["Si", 0.0, 0.0, 0.2725], ["Si", 0.25, 0.25, 0.2725], ["Si", 0.0, 0.5, 0.2725], ["Si", 0.25, 0.75, 0.2725], ["Si", 0.5, 0.0, 0.2725], ["Si", 0.75, 0.25, 0.2725], ["Si", 0.5, 0.5, 0.2725], ["Si", 0.75, 0.75, 0.2725], ["Si", 0.125, 0.375, 0.2271], ["Si", 0.375, 0.125, 0.2271], ["Si", 0.125, 0.875, 0.2271], ["Si", 0.375, 0.625, 0.2271], ["Si", 0.625, 0.375, 0.2271], ["Si", 0.875, 0.125, 0.2271], ["Si", 0.625, 0.875, 0.2271], ["Si", 0.875, 0.625, 0.2271], ["Si", 0.0, 0.25, 0.1817], ["Si", 0.25, 0.0, 0.1817], ["Si", 0.0, 0.75, 0.1817], ["Si", 0.25, 0.5, 0.1817], ["Si", 0.5, 0.25, 0.1817], ["Si", 0.75, 0.0, 0.1817], ["Si", 0.5, 0.75, 0.1817], ["Si", 0.75, 0.5, 0.1817], ["Si", 0.125, 0.125, 0.1362], ["Si", 0.375, 0.375, 0.1362], ["Si", 0.125, 0.625, 0.1362], ["Si", 0.375, 0.875, 0.1362], ["Si", 0.625, 0.125, 0.1362], ["Si", 0.875, 0.375, 0.1362], ["Si", 0.625, 0.625, 0.1362], ["Si", 0.875, 0.875, 0.1362], ["Si", 0.997, 0.004, 0.089], ["Si", 0.2457, 0.2532, 0.092], ["Si", 0.9944, 0.5098, 0.0924], ["Si", 0.248, 0.7493, 0.0888], ["Si", 0.5008, 0.0019, 0.0903], ["Si", 0.7496, 0.2484, 0.0871], ["Si", 0.5047, 0.4998, 0.0894], ["Si", 0.7467, 0.7524, 0.0891], ["Si", 0.1223, 0.3876, 0.0504], ["Si", 0.3722, 0.1309, 0.0468], ["Si", 0.1158, 0.8741, 0.0429], ["Si", 0.3824, 0.6265, 0.0442], ["Si", 0.6321, 0.3832, 0.0397], ["Si", 0.8768, 0.1257, 0.0391], ["Si", 0.6283, 0.8842, 0.0428], ["Si", 0.8751, 0.63, 0.0435], ["Si", 0.9985, 0.2783, 0.0014], ["Si", 0.2688, 0.9773, 0.0028], ["Si", 0.9633, 0.7805, 0.9955], ["Si", 0.2597, 0.4916, 0.0026], ["Si", 0.4733, 0.28, 0.0009], ["Si", 0.7596, 0.9884, 0.9905], ["Si", 0.4871, 0.7729, 0.9988], ["Si", 0.7905, 0.4821, 0.9947], ["O", 0.2915, 0.7662, 0.5026], ["O", 0.2955, 0.1953, 0.5969], ["N", 0.2537, 0.5339, 0.8611], ["O", 0.0097, 0.5192, 0.8843], ["O", 0.3937, 0.6927, 0.6496], ["Zr", 0.3781, 0.6972, 0.7244], ["O", 0.0624, 0.0384, 0.8136], ["Zr", 0.3786, 0.8759, 0.5451], ["O", 0.5221, 0.5413, 0.8521], ["O", 0.6192, 0.1296, 0.4696], ["O", 0.4797, 0.2185, 0.9506], ["O", 0.5187, 0.7549, 0.9465], ["Zr", 0.0783, 0.4589, 0.632], ["Zr", 0.1377, 0.3916, 0.8514], ["N", 0.5935, 0.1328, 0.7105], ["O", 0.991, 0.0466, 0.6045], ["O", 0.0451, 0.4586, 0.7973], ["Zr", 0.2295, 0.2281, 0.6639], ["O", 0.76, 0.8032, 0.8617], ["O", 0.5213, 0.7521, 0.5625], ["O", 0.0902, 0.2529, 0.6152], ["O", 0.518, 0.6907, 0.772], ["Zr", 0.9001, 0.8355, 0.901], ["O", 0.5053, 0.258, 0.8481], ["O", 0.2069, 0.5588, 0.9591], ["O", 0.3365, 0.0709, 0.6802], ["O", 0.0372, 0.7895, 0.5478], ["O", 0.4302, 0.1881, 0.7673], ["O", 0.3072, 0.0021, 0.7967], ["O", 0.6152, 0.3974, 0.7691], ["Zr", 0.6553, 0.811, 0.808], ["Zr", 0.2974, 0.9045, 0.6487], ["Zr", 0.9952, 0.0345, 0.745], ["O", 0.4863, 0.5254, 0.7057], ["Zr", 0.5611, 0.7827, 0.6352], ["O", 0.023, 0.2594, 0.5325], ["O", 0.8851, 0.8696, 0.472], ["Zr", 0.8586, 0.4195, 0.9067], ["O", 0.8517, 0.0794, 0.6994], ["O", 0.8954, 0.3838, 0.6217], ["Zr", 0.8062, 0.5604, 0.6371], ["O", 0.2232, 0.2993, 0.798], ["Zr", 0.6083, 0.1282, 0.6365], ["O", 0.259, 0.8385, 0.7114], ["Zr", 0.4402, 0.4938, 0.6372], ["O", 0.3158, 0.3307, 0.7127], ["Zr", 0.0808, 0.7292, 0.7076], ["O", 0.4405, 0.053, 0.8847], ["O", 0.9253, 0.4936, 0.4933], ["Zr", 0.1484, 0.6481, 0.9018], ["Zr", 0.275, 0.204, 0.943], ["O", 0.9751, 0.2831, 0.8745], ["Zr", 0.1582, 0.8629, 0.8175], ["O", 0.4859, 0.858, 0.699], ["Zr", 0.9296, 0.6071, 0.8139], ["O", 0.2666, 0.4361, 0.6294], ["O", 0.6084, 0.5977, 0.6202], ["Zr", 0.4168, 0.8757, 0.9074], ["O", 0.4538, 0.9809, 0.5007], ["O", 0.2795, 0.7311, 0.7871], ["N", 0.2716, 0.7903, 0.8794], ["O", 0.9438, 0.0046, 0.8938], ["Zr", 0.5044, 0.3066, 0.7212], ["O", 0.8852, 0.1647, 0.7793], ["O", 0.0208, 0.5209, 0.57], ["O", 0.7487, 0.7015, 0.5053], ["Zr", 0.4123, 0.2738, 0.5558], ["Zr", 0.9226, 0.6572, 0.5397], ["O", 0.7641, 0.2926, 0.5058], ["Zr", 0.8912, 0.369, 0.5462], ["O", 0.1473, 0.7899, 0.6398], ["O", 0.6736, 0.9421, 0.6412], ["O", 0.4762, 0.451, 0.5695], ["N", 0.0245, 0.752, 0.8504], ["O", 0.7583, 0.5404, 0.9456], ["Zr", 0.6071, 0.5935, 0.5463], ["N", 0.8529, 0.8731, 0.9727], ["O", 0.1104, 0.2375, 0.9667], ["Zr", 0.6064, 0.1503, 0.8967], ["O", 0.2441, 0.2431, 0.8811], ["Zr", 0.4283, 0.0093, 0.7403], ["O", 0.2494, 0.0244, 0.9506], ["O", 0.0609, 0.0272, 0.5042], ["O", 0.5082, 0.8054, 0.855], ["O", 0.2701, 0.204, 0.5102], ["O", 0.7257, 0.1075, 0.8426], ["Zr", 0.7796, 0.8893, 0.6949], ["Zr", 0.6593, 0.571, 0.7355], ["O", 0.3949, 0.364, 0.4755], ["O", 0.2172, 0.5858, 0.7158], ["O", 0.7982, 0.4824, 0.8435], ["O", 0.8551, 0.7324, 0.6], ["O", 0.5489, 0.547, 0.4874], ["Zr", 0.7101, 0.0909, 0.7675], ["O", 0.7532, 0.6561, 0.785], ["Zr", 0.1611, 0.4179, 0.7428], ["O", 0.5406, 0.1682, 0.5736], ["Zr", 0.9205, 0.1282, 0.8466], ["O", 0.0678, 0.8664, 0.7571], ["O", 0.7017, 0.7158, 0.6859], ["O", 0.4483, 0.9222, 0.6104], ["Zr", 0.1276, 0.1269, 0.5582], ["O", 0.23, 0.9529, 0.5802], ["O", 0.7462, 0.4717, 0.6914], ["O", 0.5628, 0.9713, 0.7857], ["Zr", 0.3465, 0.1693, 0.8264], ["O", 0.3472, 0.3679, 0.9861], ["N", 0.0703, 0.3453, 0.6925], ["Zr", 0.384, 0.661, 0.8377], ["O", 0.3745, 0.8759, 0.9883], ["O", 0.5062, 0.3156, 0.6517], ["Zr", 0.0047, 0.86, 0.6068], ["O", 0.6992, 0.314, 0.8965], ["O", 0.9836, 0.5976, 0.6612], ["Zr", 0.6233, 0.4075, 0.8391], ["O", 0.7735, 0.5235, 0.5659], ["O", 0.0945, 0.1046, 0.6931], ["O", 0.0192, 0.7324, 0.947], ["N", 0.786, 0.9211, 0.7624], ["O", 0.9777, 0.643, 0.7514], ["O", 0.1105, 0.6268, 0.4712], ["N", 0.8952, 0.3725, 0.9762], ["Zr", 0.937, 0.1969, 0.6517], ["O", 0.6874, 0.0523, 0.9476], ["O", 0.7672, 0.1876, 0.6235], ["O", 0.9493, 0.8547, 0.6784]]}, "structure_after_r2scan": {"lattice_angstrom": [[10.88, 0.0, 0.0], [0.0, 10.88, 0.0], [0.0, 0.0, 29.944]], "sites_fractional": [["Si", 0.9894, 0.9772, 0.4597], ["Si", 0.2833, 0.2625, 0.4583], ["Si", 0.0134, 0.5225, 0.4495], ["Si", 0.2254, 0.7199, 0.456], ["Si", 0.5182, 0.024, 0.4541], ["Si", 0.7253, 0.2296, 0.4573], ["Si", 0.4799, 0.4717, 0.4479], ["Si", 0.777, 0.77, 0.4565], ["Si", 0.1278, 0.3673, 0.4143], ["Si", 0.3765, 0.1246, 0.4081], ["Si", 0.1268, 0.8725, 0.4118], ["Si", 0.3654, 0.6167, 0.4086], ["Si", 0.6283, 0.3681, 0.4073], ["Si", 0.876, 0.121, 0.415], ["Si", 0.6245, 0.8721, 0.4134], ["Si", 0.8751, 0.6316, 0.4057], ["Si", 0.9986, 0.2462, 0.3666], ["Si", 0.2483, 0.9979, 0.3644], ["Si", 0.0036, 0.7545, 0.3623], ["Si", 0.2437, 0.4931, 0.3632], ["Si", 0.5, 0.2489, 0.3619], ["Si", 0.7504, 0.9991, 0.3658], ["Si", 0.4981, 0.7474, 0.3658], ["Si", 0.7495, 0.5003, 0.3631], ["Si", 0.125, 0.125, 0.3179], ["Si", 0.375, 0.375, 0.3179], ["Si", 0.125, 0.625, 0.3179], ["Si", 0.375, 0.875, 0.3179], ["Si", 0.625, 0.125, 0.3179], ["Si", 0.875, 0.375, 0.3179], ["Si", 0.625, 0.625, 0.3179], ["Si", 0.875, 0.875, 0.3179], ["Si", 0.0, 0.0, 0.2725], ["Si", 0.25, 0.25, 0.2725], ["Si", 0.0, 0.5, 0.2725], ["Si", 0.25, 0.75, 0.2725], ["Si", 0.5, 0.0, 0.2725], ["Si", 0.75, 0.25, 0.2725], ["Si", 0.5, 0.5, 0.2725], ["Si", 0.75, 0.75, 0.2725], ["Si", 0.125, 0.375, 0.2271], ["Si", 0.375, 0.125, 0.2271], ["Si", 0.125, 0.875, 0.2271], ["Si", 0.375, 0.625, 0.2271], ["Si", 0.625, 0.375, 0.2271], ["Si", 0.875, 0.125, 0.2271], ["Si", 0.625, 0.875, 0.2271], ["Si", 0.875, 0.625, 0.2271], ["Si", 0.0, 0.25, 0.1817], ["Si", 0.25, 0.0, 0.1817], ["Si", 0.0, 0.75, 0.1817], ["Si", 0.25, 0.5, 0.1817], ["Si", 0.5, 0.25, 0.1817], ["Si", 0.75, 0.0, 0.1817], ["Si", 0.5, 0.75, 0.1817], ["Si", 0.75, 0.5, 0.1817], ["Si", 0.125, 0.125, 0.1362], ["Si", 0.375, 0.375, 0.1362], ["Si", 0.125, 0.625, 0.1362], ["Si", 0.375, 0.875, 0.1362], ["Si", 0.625, 0.125, 0.1362], ["Si", 0.875, 0.375, 0.1362], ["Si", 0.625, 0.625, 0.1362], ["Si", 0.875, 0.875, 0.1362], ["Si", 0.9977, 0.0029, 0.089], ["Si", 0.2467, 0.2525, 0.0923], ["Si", 0.9957, 0.5084, 0.0926], ["Si", 0.2493, 0.7484, 0.0892], ["Si", 0.5017, 0.0002, 0.0903], ["Si", 0.7511, 0.2475, 0.0871], ["Si", 0.5054, 0.4992, 0.0896], ["Si", 0.7479, 0.7516, 0.0893], ["Si", 0.1241, 0.3867, 0.0506], ["Si", 0.3727, 0.1293, 0.0468], ["Si", 0.118, 0.8726, 0.0432], ["Si", 0.383, 0.6255, 0.0443], ["Si", 0.6334, 0.3827, 0.0397], ["Si", 0.8784, 0.1248, 0.0387], ["Si", 0.6296, 0.8829, 0.0426], ["Si", 0.8768, 0.629, 0.0435], ["Si", 0.0005, 0.2775, 0.002], ["Si", 0.2702, 0.9762, 0.0029], ["Si", 0.967, 0.778, 0.996], ["Si", 0.2622, 0.489, 0.0032], ["Si", 0.4755, 0.2768, 0.0015], ["Si", 0.7623, 0.9858, 0.9908], ["Si", 0.488, 0.7718, 0.9994], ["Si", 0.7923, 0.4812, 0.9948], ["O", 0.2905, 0.7647, 0.5021], ["O", 0.2968, 0.1938, 0.5956], ["N", 0.2551, 0.533, 0.8608], ["O", 0.0128, 0.5173, 0.8844], ["O", 0.3942, 0.6872, 0.6494], ["Zr", 0.3762, 0.6935, 0.7242], ["O", 0.065, 0.0336, 0.8131], ["Zr", 0.3752, 0.8752, 0.5447], ["O", 0.5254, 0.5392, 0.8492], ["O", 0.6172, 0.1291, 0.4695], ["O", 0.4835, 0.2153, 0.9511], ["O", 0.5212, 0.7514, 0.9471], ["Zr", 0.0793, 0.456, 0.6312], ["Zr", 0.1396, 0.3879, 0.8519], ["N", 0.5927, 0.1319, 0.7105], ["O", 0.9904, 0.0464, 0.6038], ["O", 0.0439, 0.4522, 0.7979], ["Zr", 0.2306, 0.2257, 0.6635], ["O", 0.7652, 0.8033, 0.8607], ["O", 0.5182, 0.7509, 0.5618], ["O", 0.0916, 0.2525, 0.6145], ["O", 0.521, 0.6912, 0.7701], ["Zr", 0.9018, 0.8331, 0.9022], ["O", 0.5069, 0.2573, 0.8491], ["O", 0.2092, 0.5543, 0.9592], ["O", 0.3346, 0.0682, 0.6805], ["O", 0.0351, 0.7906, 0.5458], ["O", 0.4337, 0.1898, 0.7686], ["O", 0.311, 0.001, 0.7964], ["O", 0.6177, 0.3959, 0.769], ["Zr", 0.6588, 0.8087, 0.8076], ["Zr", 0.2948, 0.9017, 0.6493], ["Zr", 0.9962, 0.028, 0.7443], ["O", 0.4847, 0.5207, 0.7061], ["Zr", 0.558, 0.7817, 0.6348], ["O", 0.0222, 0.2602, 0.532], ["O", 0.8826, 0.8717, 0.4717], ["Zr", 0.862, 0.417, 0.9074], ["O", 0.8512, 0.0787, 0.6994], ["O", 0.8954, 0.3817, 0.6206], ["Zr", 0.8068, 0.5558, 0.6365], ["O", 0.224, 0.2972, 0.7985], ["Zr", 0.6071, 0.1278, 0.6361], ["O", 0.2529, 0.8294, 0.7102], ["Zr", 0.4409, 0.4914, 0.6369], ["O", 0.3134, 0.3267, 0.7131], ["Zr", 0.0791, 0.7245, 0.707], ["O", 0.4452, 0.0491, 0.8841], ["O", 0.9266, 0.4922, 0.4929], ["Zr", 0.1521, 0.6461, 0.9024], ["Zr", 0.276, 0.2037, 0.9442], ["O", 0.9781, 0.2797, 0.8749], ["Zr", 0.1599, 0.8607, 0.8175], ["O", 0.477, 0.8585, 0.698], ["Zr", 0.9319, 0.6036, 0.8148], ["O", 0.2672, 0.4329, 0.6294], ["O", 0.6086, 0.5968, 0.6195], ["Zr", 0.4225, 0.8723, 0.9072], ["O", 0.4504, 0.9819, 0.5006], ["O", 0.2818, 0.7268, 0.787], ["N", 0.276, 0.7872, 0.8794], ["O", 0.9454, 0.0013, 0.8933], ["Zr", 0.5035, 0.3063, 0.7219], ["O", 0.8907, 0.1607, 0.7788], ["O", 0.0199, 0.5218, 0.5702], ["O", 0.7479, 0.702, 0.5051], ["Zr", 0.4127, 0.272, 0.5544], ["Zr", 0.9218, 0.6567, 0.5392], ["O", 0.7635, 0.291, 0.5046], ["Zr", 0.8891, 0.368, 0.5451], ["O", 0.1467, 0.784, 0.6383], ["O", 0.6697, 0.9411, 0.6412], ["O", 0.4763, 0.4483, 0.5696], ["N", 0.0285, 0.7492, 0.8509], ["O", 0.7628, 0.5393, 0.9455], ["Zr", 0.6055, 0.5931, 0.5459], ["N", 0.8568, 0.8707, 0.9732], ["O", 0.1103, 0.237, 0.9664], ["Zr", 0.6086, 0.1483, 0.8973], ["O", 0.2472, 0.2415, 0.8818], ["Zr", 0.4331, 0.0116, 0.7405], ["O", 0.2476, 0.0246, 0.9511], ["O", 0.0588, 0.0275, 0.5037], ["O", 0.5128, 0.8014, 0.8546], ["O", 0.2677, 0.2036, 0.5091], ["O", 0.7286, 0.1086, 0.8417], ["Zr", 0.78, 0.888, 0.6937], ["Zr", 0.6585, 0.5699, 0.7357], ["O", 0.3935, 0.364, 0.4744], ["O", 0.2165, 0.5802, 0.7155], ["O", 0.801, 0.4796, 0.8439], ["O", 0.8591, 0.7303, 0.6], ["O", 0.5474, 0.546, 0.4872], ["Zr", 0.7148, 0.0906, 0.767], ["O", 0.7553, 0.6533, 0.7847], ["Zr", 0.1579, 0.4139, 0.7428], ["O", 0.5414, 0.168, 0.5733], ["Zr", 0.9233, 0.1254, 0.8465], ["O", 0.0705, 0.8611, 0.7574], ["O", 0.6971, 0.7171, 0.6862], ["O", 0.444, 0.9193, 0.6101], ["Zr", 0.1263, 0.1277, 0.5575], ["O", 0.2248, 0.9516, 0.5807], ["O", 0.7433, 0.4719, 0.6902], ["O", 0.5681, 0.97, 0.7848], ["Zr", 0.349, 0.1675, 0.8272], ["O", 0.3494, 0.3656, 0.9863], ["N", 0.0691, 0.3411, 0.6915], ["Zr", 0.3861, 0.6585, 0.8378], ["O", 0.3771, 0.8761, 0.9881], ["O", 0.5034, 0.3121, 0.652], ["Zr", 0.0081, 0.8595, 0.6054], ["O", 0.7026, 0.3116, 0.8968], ["O", 0.9825, 0.5927, 0.6613], ["Zr", 0.6268, 0.4036, 0.839], ["O", 0.7724, 0.5226, 0.5652], ["O", 0.0934, 0.1003, 0.6918], ["O", 0.0233, 0.7305, 0.9474], ["N", 0.7908, 0.9201, 0.7613], ["O", 0.9816, 0.6371, 0.7522], ["O", 0.1116, 0.6251, 0.4704], ["N", 0.8965, 0.3715, 0.977], ["Zr", 0.9381, 0.1937, 0.6513], ["O", 0.6906, 0.047, 0.947], ["O", 0.7667, 0.1856, 0.6239], ["O", 0.9511, 0.8543, 0.6782]]}, "definitions": "The barrier for holes is the channel's valence edge less the insulator's, and that for electrons is the insulator's conduction edge less the channel's. By our own rule, the glass's valence edge passes over one filled level for every 20 anions, which in oxides usually puts it 0.2 to 0.7 eV under the highest, and with nitrogen can put it further. Its conduction edge passes over up to as many empty levels that are spread over fewer than ten atoms.", "run_times": ["r²SCAN and HSE06 on the channel's crystal in our DFT code (8 atoms): 26 s on 16 vCPUs (Intel Xeon).", "melt, quench and vibrations of the glass with PET-MAD, 6 runs (99 atoms): 1,173 to 2,043 s each on 4 vCPUs (AMD EPYC, Intel Xeon).", "r²SCAN relaxation of the glass in our DFT code, 6 runs (99 atoms): 108 to 392 s each on 16 vCPUs (AMD EPYC).", "levels of the glass in our DFT code, once with HSE06 and twice with dielectric-dependent PBE0, 6 runs (99 atoms): 217 to 528 s each on 16 vCPUs (AMD EPYC, Intel Xeon).", "melt and quench of the insulator on the channel with PET-MAD, 10 runs (214 atoms): 862 to 1,355 s each on 16 vCPUs (AMD EPYC, Intel Xeon).", "r²SCAN relaxation of the stack in our DFT code, 10 runs (214 atoms): 119 to 352 s each on 16 vCPUs (AMD EPYC, Intel Xeon)."]}